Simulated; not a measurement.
{"formula": "Ba2RhN2", "space_group": "I4/mmm", "property": "surface energy and work function", "of": {"face": "(0 0 1)", "termination": "BaN, with Rh at 1.86 Å beneath it as cut"}, "method": {"name": "r²SCAN on a slab", "program": "dft", "known_error": "In our r²SCAN tests on four faces of Fe and Ni, work functions were 0.25 to 1.0 eV too low, and Fe's mean surface energy matched measurement; other magnets' are untested."}, "notes": ["The slab was started in the crystal's magnetic order, and no other was tried at the face.", "The surface stress is rough: in our test on one face of a metal, it went from 0.8 to 1.9 N/m with the mesh and the thickness.", "The moments are sizes, for each element's outermost atoms, however deep those lie. Each is within a sphere whose radius is about 0.4 of its atom's shortest bond, so a change in that bond at the face changes the value by that alone.", "The cut breaks 11.7 Ba–N (2.83 Å) bonds per nm², for the two new faces together.", "The slab is bare and stoichiometric. A learned potential (PET-OMat) chose its cut and starting positions, from which r²SCAN relaxed it. A reconstruction may have been missed, and no other thickness was tried.", "The remaining notes are on the crystal's structure and ground state.", "r²SCAN can give a metal moments that are too large, or that the real one lacks, and can choose the wrong order."], "caution": "The crystal's structure or ground state is in some doubt; see the notes after the results.", "structure": {"cell": {"a": 4.138, "c": 13.09}, "sites": [["Ba", "4e", 0, 0, 0.3574], ["Rh", "2a", 0, 0, 0], ["N", "4e", 0, 0, 0.1409]], "relaxed_in": "r²SCAN", "starting_structure": "a guess, made by putting other elements into a structure that a learned potential had relaxed, and scaling its cell", "slab": {"atoms": 10, "thickness_A": 13.1, "surface_cell": {"a": 4.12, "b": 4.16, "gamma": 90.0}}}, "values": {"surface_energy_J_per_m2": 0.52, "work_function_eV": 1.39, "tensile_surface_stress_averaged_over_directions_N_per_m": 1.9, "outer_atoms_move_out_from_slab_middle_A": {"N": -0.01, "Ba": 0.07}, "moment_within_spheres_of_topmost_atoms_μB": {"Rh": 0.41}, "their_moment_within_spheres_in_the_crystal_μB": {"Rh": 0.39}}, "ground_state": {"method": "r²SCAN", "program": "dft", "energy_above_hull_meV_per_atom": 101, "magnetic_order": "ferromagnetic"}, "notes_on_the_results": {"notes": ["The remaining notes are on the crystal's structure and ground state.", "A distortion to a lower symmetry strains the crystal by up to 0.4%, which is averaged out in the structure that is given.", "The ground state leaves out spin–orbit coupling, which is strong on Rh, and can change or remove the moments, and with them the order and any gap."]}, "run_times": {"this_property": ["The learned potential PET-OMat, first guess at the structure, which DFT may not use (5 atoms): 11 s on 4 vCPUs (AMD EPYC).", "The learned potential PET-OMat, screening and relaxations of candidate slabs, 3 runs (at most 96 atoms): from 22 s (1 face) to 1.9 min (13 faces) on 16 vCPUs (AMD EPYC), summing to 2.7 min.", "r²SCAN relaxation in a fixed cell, 3 runs (spin-polarised, cell with vacuum): from 24 s (10 atoms, 81 k-points, 5 steps) to 70 s (20 atoms, 49 k-points, 6 steps) on 16 vCPUs, summing to 2.0 min.", "r²SCAN single point, 6 runs (spin-polarised): from 22 s (10 atoms, 182 k-points, cell with vacuum) to 74 s (20 atoms, 100 k-points, cell with vacuum) on 16 vCPUs (Intel Xeon), summing to 4.8 min.", "Together these used 2.5 vCPU-hours.", "These runs were for 3 cuts of its faces together."]}}